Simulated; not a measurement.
{"formula": "TaMnIrZn", "space_group": "I-4m2", "property": "magnetic ground state among collinear orders", "method": {"name": "r²SCAN", "program": "dft", "known_error": "On metals of V to Ni other than oxides and halides in our tests, it told rightly whether a magnet has a net moment or is an antiferromagnet in 82 of 96, made strong magnets' net moments 14% too large on average, and gave moments to 13 of 22 that have no magnetic order. Its competing phases and elements may have used any of our builds. Put on one zero, their energies agreed within 0.13 meV per atom in nine of ten, but about one magnetic run in fifty ended in another state."}, "notes": ["The moments are spins alone, and a site's is that within a sphere whose radius is about 0.4 of its atom's shortest bond.", "The values with spin–orbit coupling rest on a further run, with no atom moved and the spins started along c. All the others leave it out.", "Plain r²SCAN's moments in the antiferromagnetic metals that we tested were about right where the measured ones are large, but 1 to 2 μB too high where those are about 2 μB or less. Plain r²SCAN also gives moments, small or large, to many metals that have no magnetic order."], "caution": "Some of these results are doubtful; see the notes after them.", "values": {"magnetic_order": "antiferromagnetic", "kind_of_order_is_decided_in_this_method": true, "net_moment_μB_per_formula_unit": 0.0, "site_moments_μB": {"Mn": [3.68, -3.68]}, "with_spin_orbit": {"sizes_of_spin_moments_μB": {"Mn": 3.67}}, "without_it_on_the_same_k_points": {"sizes_of_spin_moments_μB": {"Mn": 3.68}}, "list_of_orders": [{"order": "spins opposed in 2/3 of the Mn–Mn pairs at 4.38 Å and none at 6.20 Å", "energy_meV_per_magnetic_atom": -201}, {"order": "the ground state's order (spins opposed in 2/3 of the Mn–Mn pairs at 4.38 Å and 1/3 at 6.20 Å)", "energy_meV_per_magnetic_atom": -193}, {"order": "spins opposed in half of the Mn–Mn pairs at 4.38 Å and all at 6.20 Å", "energy_meV_per_magnetic_atom": -128}, {"order": "parallel spins", "energy_meV_per_magnetic_atom": 0}]}, "structure": {"cell": {"a": 4.46, "c": 5.967}, "sites": [["Ta", "2a", 0, 0, 0], ["Mn", "2c", 0, 0.5, 0.25], ["Ir", "2d", 0, 0.5, 0.75], ["Zn", "2b", 0, 0, 0.5]], "relaxed_in": "r²SCAN", "starting_structure": "a calculated one from the Open Quantum Materials Database"}, "ground_state": {"method": "r²SCAN", "program": "dft", "energy_above_hull_meV_per_atom": 61}, "notes_on_the_results": {"notes": ["By their coarse meshes of k-points, the list's energies can be several meV off.", "The crystal's relaxation began in space group F-43m with 4 atoms in the primitive cell, and didn't keep that symmetry.", "Spins are opposed in half of the Mn–Mn pairs at 4.34 Å and in all at 4.46 Å. The spins form (111) layers 1.4 Å apart, two up and two down. In the usual cubic axes of the undistorted crystal, they are (210) layers.", "This is the lowest state found from five collinear starts. The list's distances and energies, per Mn, are from rougher runs with fewer k-points, on the structure relaxed from parallel spins. With the two compared states relaxed and with the full k-points, this state lies 208 meV per Mn below parallel spins. The order that is lowest in the list ends 7.7 meV per Mn above this one."]}}